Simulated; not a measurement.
{"material": "amorphous SiO₂/largely crystalline HfO₂ with an oxide layer of 50% Ba and 50% Yb", "family": "dipole layers between amorphous silica and largely crystalline hafnia", "design": {"dopant": "Ba", "codopant": "Yb", "share": 50}, "added_cations_1e14_per_cm2": {"Ba": 3.63, "Yb": 3.63}, "method": "Learned potentials made this structure. NEP89 quenched the two films, and PET-MAD relaxed them, and then, with every mass set to 25 u, melted the middle of the stack at 5000 K, held it at 3200 K for 4.5 ps, cooled it to 1400 K in 9 ps and then to 100 K, and relaxed it. r²SCAN in VASP at 420 eV (PAW, Γ point, dipole correction) then relaxed it for up to 12 steps, towards 0.12 eV/Å. Atoms tagged 0 stayed where the potentials put them, and those tagged 2 moved as one body. A threshold shift is the vacuum step of a blank, which is the same stack with a layer of HfO₂, less this stack's. The learned potential is poor for open 4f shells, so it melted Lu in place of Yb, and only the DFT relaxation tells the two apart. There Yb is trivalent, with its 4f electrons held in the core, so their levels are left out of the gap. Our DFT code has no PAW file of Eu, Gd or Yb with 4f in the core, so VASP calculated these cells. The undoped ones are our DFT code's.", "check_against_measurements": "This method missed its check: for six elements, differences between mean shifts were 0.32 V off, where 0.25 was allowed and predicting no change gives 0.44. That supports a large change's direction, and not its size. The other quantities are unchecked. No measured shift was compared for Ba. No measured shift was compared for Yb.", "limits": "There is no silicon channel, gate metal or fixed charge, and the layer was put at the interface by hand. The potentials have no explicit long-range electrostatics. PET-MAD's energies favour large dipoles more than r²SCAN's do, so it probably exaggerates differences between layers. The slab's free faces can set its gap. The melt's height is fixed by an assumed volume for each oxide, which the added thickness mostly repeats.", "note": "This is one small glass. Its step scatters from glass to glass by 0.6 to 1.2 V, depending on the layer, so only the mean of many is a prediction. A state's shares are of its weight inside VASP's PAW spheres, and another division would give other shares.", "zero_of_the_shifts": "The blank only adds HfO₂ to HfO₂, which should shift nothing, yet its vacuum step lies 0.26 ± 0.05 V from that of the stack with no layer, for an unknown cause. So the zero of these shifts is unsure by about that much, and those from the blank were mostly more negative than the measured ones.", "threshold_shift_of_all_cells_V": {"mean": -0.922, "standard_error": 0.08, "cells": 127, "mean_from_the_stack_with_no_layer": -0.654}, "r2SCAN": {"vacuum_step_hafnia_less_silica_eV": 1.05, "slab_gap_eV": 3.266, "highest_filled_state_shares": {"O": 0.93, "Si": 0.0, "Hf": 0.06, "Yb": 0.01, "Ba": 0.0}, "lowest_empty_state_shares": {"O": 0.6, "Si": 0.35, "Hf": 0.01, "Yb": 0.03, "Ba": 0.02}, "threshold_shift_V": -2.28, "largest_force_left_eV_per_angstrom": 0.394, "dopants": {"Ba": {"effective_coordination_number": 5.94, "oxygen_bond_angstrom": 2.742, "share_of_its_oxygens_on_Si": 0.43, "share_of_its_oxygens_on_Hf": 0.57}, "Yb": {"effective_coordination_number": 4.9, "oxygen_bond_angstrom": 2.16, "share_of_its_oxygens_on_Si": 0.16, "share_of_its_oxygens_on_Hf": 0.79}}, "Si_O_Si_bridges": 45, "oxygens_on_one_Si": 6, "O_O_bonds": 0}, "structure_from_the_learned_potentials": {"cell_angstrom": [10.5, 10.5, 29.0], "elements": "O Si O O Si Si O O O O O Si O Si O Si O O Si O O O O Si Si O Si O Si O Si O O O Si Si O O Si O O O Si O Si O Si Si Si O O O Si Si O O O Si O O O O O O O Si O O O O O O O O O Hf Hf O O O O O O O O Hf O O O O O O O Hf O O O O O O Hf Hf O O O O Hf O Hf Hf O O O Hf Hf O O O O Hf O O O Hf O Hf O O O Hf Hf Hf O Hf O Hf O Hf Hf Hf Hf O O Hf O O O Yb O Yb O Yb Yb O Ba Ba Ba O O Ba O O", "tags": "100000110010011000101101101111001010101110010001001100001110001000001010212211122222122112221212211112211111122111121221112122222222221111221111111111111111111111", "positions_angstrom": [[8.424, 9.592, 9.562], [5.124, 1.172, 6.137], [5.323, 3.706, 8.475], [8.865, 1.651, 5.84], [7.66, 2.62, 6.359], [10.136, 1.412, 6.81], [4.743, 7.81, 12.424], [3.444, 0.41, 10.463], [8.237, 4.099, 6.107], [4.528, 6.225, 8.481], [1.081, 5.943, 14.241], [8.641, 9.618, 7.967], [7.549, 8.554, 5.116], [3.512, 1.024, 11.985], [3.119, 2.617, 11.836], [0.167, 6.698, 8.501], [8.772, 8.165, 7.265], [3.753, 8.69, 8.942], [2.79, 9.926, 9.349], [9.89, 0.076, 7.689], [9.385, 3.592, 10.359], [5.969, 9.731, 10.988], [0.75, 8.021, 7.705], [0.486, 8.333, 10.94], [9.063, 10.493, 10.76], [2.434, 0.303, 8.001], [5.934, 8.166, 11.394], [9.993, 9.458, 11.607], [2.386, 3.711, 10.898], [3.444, 4.422, 9.925], [5.025, 7.752, 8.526], [9.002, 6.321, 5.297], [6.184, 1.855, 10.202], [10.246, 2.674, 7.839], [9.491, 3.592, 12.076], [6.013, 2.256, 8.672], [7.918, 0.654, 11.714], [3.163, 4.462, 7.078], [10.344, 2.589, 9.501], [9.864, 5.194, 12.309], [7.158, 7.381, 12.126], [3.552, 1.296, 5.757], [1.809, 5.321, 6.776], [2.547, 0.343, 13.051], [9.44, 5.14, 6.325], [1.423, 5.681, 8.329], [2.34, 0.419, 6.391], [0.808, 5.858, 12.692], [8.935, 7.883, 5.657], [7.305, 10.165, 7.243], [1.54, 9.197, 10.088], [0.019, 2.53, 12.658], [4.047, 4.688, 8.47], [1.264, 8.144, 6.156], [5.156, 1.198, 7.775], [0.493, 4.634, 6.055], [6.024, 7.6, 9.809], [6.31, 0.73, 11.394], [9.995, 1.119, 10.084], [9.471, 5.82, 7.803], [0.996, 1.225, 5.986], [10.416, 8.448, 5.252], [1.042, 7.4, 12.126], [2.024, 6.709, 5.909], [6.22, 2.295, 5.647], [6.49, 9.203, 6.194], [7.465, 2.416, 7.963], [5.609, 8.139, 7.05], [10.241, 7.241, 9.949], [2.268, 9.375, 5.869], [1.352, 2.973, 9.907], [5.518, 10.246, 5.46], [4.441, 5.22, 23.834], [5.766, 3.648, 18.08], [6.926, 10.469, 22.067], [8.401, 3.469, 23.454], [9.38, 6.472, 19.65], [3.478, 5.606, 18.81], [8.316, 4.871, 19.948], [1.676, 3.466, 22.068], [4.444, 8.718, 23.831], [6.923, 3.47, 22.071], [9.648, 3.478, 21.866], [4.444, 1.719, 23.831], [1.327, 7.376, 17.61], [5.811, 5.22, 22.361], [4.401, 10.471, 21.874], [5.193, 3.808, 15.649], [9.904, 9.963, 14.888], [1.676, 6.966, 22.07], [2.001, 1.714, 23.881], [9.696, 1.721, 23.82], [5.637, 1.714, 20.243], [0.562, 5.216, 22.353], [0.042, 0.292, 17.948], [7.255, 8.72, 23.882], [2.001, 5.214, 23.883], [0.334, 1.637, 20.302], [2.146, 9.899, 16.715], [1.26, 3.291, 18.11], [1.805, 1.439, 17.255], [0.566, 8.715, 22.351], [4.397, 6.971, 21.876], [5.752, 5.281, 20.308], [2.757, 5.164, 16.453], [8.33, 2.227, 19.406], [5.503, 2.017, 16.92], [3.606, 1.907, 16.491], [6.748, 8.787, 18.022], [0.566, 1.715, 22.35], [7.256, 1.718, 23.881], [5.76, 8.769, 20.113], [8.028, 10.259, 18.497], [9.522, 0.236, 19.716], [6.771, 3.467, 19.811], [2.001, 8.717, 23.882], [10.01, 5.464, 17.963], [6.925, 6.969, 22.072], [1.678, 10.466, 22.065], [1.574, 5.341, 18.093], [5.625, 4.853, 12.958], [5.417, 0.125, 17.916], [9.694, 5.221, 23.827], [5.965, 6.557, 13.768], [9.696, 8.717, 23.822], [8.402, 6.967, 23.455], [4.396, 3.474, 21.876], [9.649, 6.97, 21.866], [7.254, 5.219, 23.884], [3.146, 3.465, 23.46], [8.402, 10.467, 23.452], [5.813, 1.718, 22.36], [9.652, 10.47, 21.866], [3.148, 10.465, 23.457], [0.142, 8.908, 20.007], [4.669, 5.365, 16.938], [3.3, 8.567, 19.498], [4.606, 6.93, 19.766], [3.148, 6.965, 23.46], [5.814, 8.719, 22.359], [4.45, 0.006, 19.712], [7.169, 1.833, 15.771], [0.647, 5.361, 20.186], [1.638, 9.132, 18.5], [8.256, 7.571, 18.504], [5.128, 1.134, 12.442], [0.979, 1.923, 15.488], [8.661, 0.224, 16.376], [4.728, 6.651, 15.326], [10.074, 3.46, 19.57], [5.52, 7.03, 17.935], [0.554, 0.799, 13.844], [6.909, 3.682, 14.376], [7.419, 9.0, 16.198], [2.568, 8.077, 15.02], [9.304, 7.065, 15.943], [2.751, 3.624, 14.479], [1.868, 4.854, 11.912], [7.975, 3.424, 12.538], [7.035, 5.087, 10.692], [2.7, 0.563, 19.028], [7.453, 5.663, 14.8]]}, "structure_after_r2SCAN": {"cell_angstrom": [10.5, 10.5, 29.0], "elements": "O Si O O Si Si O O O O O Si O Si O Si O O Si O O O O Si Si O Si O Si O Si O O O Si Si O O Si O O O Si O Si O Si Si Si O O O Si Si O O O Si O O O O O O O Si O O O O O O O O O Hf Hf O O O O O O O O Hf O O O O O O O Hf O O O O O O Hf Hf O O O O Hf O Hf Hf O O O Hf Hf O O O O Hf O O O Hf O Hf O O O Hf Hf Hf O Hf O Hf O Hf Hf Hf Hf O O Hf O O O Yb O Yb O Yb Yb O Ba Ba Ba O O Ba O O", "tags": "100000110010011000101101101111001010101110010001001100001110001000001010212211122222122112221212211112211111122111121221112122222222221111221111111111111111111111", "positions_angstrom": [[8.45, 9.606, 9.558], [5.124, 1.172, 6.137], [5.323, 3.706, 8.475], [8.865, 1.651, 5.84], [7.66, 2.62, 6.359], [10.136, 1.412, 6.81], [4.876, 8.049, 12.268], [3.45, 0.46, 10.436], [8.237, 4.099, 6.107], [4.528, 6.225, 8.481], [1.206, 6.13, 14.209], [8.641, 9.618, 7.967], [7.549, 8.554, 5.116], [3.561, 1.037, 11.973], [3.125, 2.629, 11.866], [0.167, 6.698, 8.501], [8.772, 8.165, 7.265], [3.753, 8.69, 8.942], [2.805, 9.944, 9.353], [9.89, 0.076, 7.689], [9.408, 3.685, 10.308], [5.987, 9.906, 10.689], [0.75, 8.021, 7.705], [0.491, 8.375, 10.907], [9.072, 10.511, 10.776], [2.434, 0.303, 8.001], [6.051, 8.381, 11.228], [10.001, 9.47, 11.591], [2.381, 3.714, 10.915], [3.438, 4.398, 9.911], [5.025, 7.752, 8.526], [9.002, 6.321, 5.297], [6.22, 1.985, 10.218], [10.246, 2.674, 7.839], [9.538, 3.687, 12.024], [6.013, 2.256, 8.672], [7.921, 0.664, 11.725], [3.163, 4.462, 7.078], [10.344, 2.62, 9.505], [9.94, 5.275, 12.291], [7.339, 7.755, 11.982], [3.552, 1.296, 5.757], [1.809, 5.321, 6.776], [2.651, 0.306, 13.042], [9.44, 5.14, 6.325], [1.423, 5.681, 8.329], [2.34, 0.419, 6.391], [0.881, 5.948, 12.683], [8.935, 7.883, 5.657], [7.305, 10.165, 7.243], [1.524, 9.248, 10.041], [0.079, 2.607, 12.528], [4.047, 4.688, 8.47], [1.264, 8.144, 6.156], [5.156, 1.198, 7.775], [0.493, 4.634, 6.055], [6.101, 7.656, 9.722], [6.344, 0.813, 11.35], [9.953, 1.161, 10.073], [9.471, 5.82, 7.803], [0.996, 1.225, 5.986], [10.416, 8.448, 5.252], [1.121, 7.444, 12.033], [2.024, 6.709, 5.909], [6.22, 2.295, 5.647], [6.49, 9.203, 6.194], [7.465, 2.416, 7.963], [5.609, 8.139, 7.05], [10.23, 7.274, 9.925], [2.268, 9.375, 5.869], [1.363, 2.974, 9.901], [5.518, 10.246, 5.46], [4.704, 6.02, 23.662], [5.994, 4.455, 18.003], [7.189, 11.268, 21.894], [8.664, 4.269, 23.281], [9.656, 7.247, 19.517], [3.71, 6.378, 18.688], [8.577, 5.675, 19.819], [1.939, 4.265, 21.896], [4.706, 9.517, 23.659], [7.186, 4.27, 21.899], [9.911, 4.277, 21.694], [4.707, 2.518, 23.659], [1.591, 8.114, 17.442], [6.074, 6.02, 22.189], [4.664, 11.271, 21.702], [5.529, 4.494, 15.618], [10.088, 10.486, 14.929], [1.939, 7.765, 21.898], [2.264, 2.513, 23.709], [9.959, 2.521, 23.648], [5.888, 2.5, 20.054], [0.825, 6.016, 22.181], [0.315, 1.058, 17.805], [7.518, 9.52, 23.71], [2.263, 6.013, 23.711], [0.571, 2.437, 20.134], [2.375, 10.631, 16.501], [1.494, 4.053, 17.935], [2.055, 2.208, 17.167], [0.828, 9.515, 22.178], [4.66, 7.771, 21.703], [6.004, 6.088, 20.148], [3.063, 5.9, 16.329], [8.54, 3.054, 19.148], [5.769, 2.739, 16.96], [3.891, 2.666, 16.486], [6.986, 9.516, 17.956], [0.829, 2.515, 22.178], [7.519, 2.518, 23.709], [5.997, 9.538, 19.974], [8.306, 10.96, 18.434], [9.828, 0.983, 19.588], [7.032, 4.278, 19.695], [2.264, 9.517, 23.709], [10.268, 6.226, 17.822], [7.188, 7.768, 21.899], [1.941, 11.266, 21.892], [1.822, 6.083, 17.947], [5.87, 5.26, 12.953], [5.68, 0.839, 17.825], [9.957, 6.021, 23.655], [6.206, 7.021, 13.67], [9.959, 9.517, 23.65], [8.665, 7.767, 23.282], [4.659, 4.274, 21.704], [9.912, 7.77, 21.693], [7.517, 6.018, 23.712], [3.409, 4.264, 23.288], [8.665, 11.267, 23.279], [6.076, 2.518, 22.187], [9.915, 11.269, 21.693], [3.411, 11.265, 23.285], [0.429, 9.698, 19.835], [4.952, 6.069, 16.9], [3.561, 9.346, 19.3], [4.828, 7.7, 19.632], [3.411, 7.765, 23.288], [6.077, 9.519, 22.187], [4.687, 0.752, 19.586], [7.425, 2.508, 15.797], [0.915, 6.141, 20.015], [1.903, 9.891, 18.295], [8.514, 8.312, 18.37], [5.167, 1.133, 12.412], [1.321, 2.612, 15.347], [8.883, 0.915, 16.373], [5.043, 7.278, 15.224], [10.303, 4.246, 19.404], [5.768, 7.772, 17.812], [0.874, 1.184, 13.962], [7.241, 4.239, 14.416], [7.604, 9.755, 16.132], [2.775, 8.518, 14.999], [9.497, 7.811, 15.842], [3.19, 4.233, 14.425], [1.915, 4.912, 11.886], [8.025, 3.554, 12.514], [7.065, 5.22, 10.709], [2.944, 1.302, 18.86], [7.765, 6.254, 14.648]]}, "run_times": ["melt and quench of 2 cells with the learned potential PET-MAD, 64 runs (162 atoms): 2,030 to 5,521 s each on 4 vCPUs (AMD EPYC, Intel Xeon).", "r²SCAN relaxation in VASP, 128 runs (162 atoms): 865 to 6,816 s each on 16 vCPUs (AMD EPYC, Intel Xeon).", "HSE06 single point in VASP, 4 runs (162 atoms): 1,138 to 2,024 s each on 16 vCPUs (AMD EPYC, Intel Xeon)."]}